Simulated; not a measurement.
{"formula": "Ba3Pd2In9", "space_group": "Immm", "property": "relaxed structure and formation energy", "method": {"name": "r²SCAN", "program": "dft", "known_error": "On alloys and other crystals with few anions or none in our tests, it missed measured formation enthalpies by 0.05 eV per atom and volumes by 1.5% on average. Its competing phases and elements may have used any of our builds. Put on one zero, their energies agreed within 0.13 meV per atom in nine of ten, but about one magnetic run in fifty ended in another state."}, "notes": ["A learned potential took the relaxation's first steps, and DFT finished it. No distortion of lower symmetry was looked for, except any that an order of spins or orbitals brings, so the crystal may be unstable against one.", "The hull is built from a list of measured and predicted phases of these elements, in the same method. Most of those were relaxed by a learned potential and then loosely by DFT, which in a few left the potential's cell as it was.", "In our tests the cohesive energies of 22 transition metals missed by 0.4 eV per atom on average, and a compound carries its elements' errors in proportion.", "The states at the Fermi level are averaged over about 0.1 eV.", "A label such as Ba1 counts that element's sites, in the structure's order.", "The formation energy is relative to bcc Ba, fcc Pd (ferromagnetic in r²SCAN, unlike the real metal; the moments lower that metal by about 10 meV per Pd atom) and tetragonal In.", "Our list of phases has no other structure of this formula, so none was compared."], "values": {"formation_energy_eV_per_atom": -0.554, "energy_above_hull_meV_per_atom": 66, "cohesive_energy_eV_per_atom": 3.12, "band_gap_eV": 0.0, "states_at_fermi_level_per_eV_per_atom": 0.42, "unenhanced_sommerfeld_coefficient_mJ_per_K2_per_mol_of_atoms": 0.99, "density_g_per_cm3": 7.13, "volume_Å3_per_atom": 27.58, "magnetic_order": "none", "dimensions_of_bonding": 3, "is_polar": false, "nearest_neighbours_Å": {"Pd–In": 2.76, "In–In": 2.98, "Ba–In": 3.57}, "neighbours": {"Ba1": "12 In (4 at 3.60 and 8 at 3.73 Å), 4 Pd at 3.95 Å and 2 Ba at 4.37 Å", "Ba2": "14 In (10 at 3.57 to 3.61 and 4 at 4.08 to 4.18 Å), 2 Pd at 3.65 Å and 1 Ba at 4.37 Å", "Pd": "8 In (2 at 2.76, 4 at 2.96 and 2 at 3.54 Å) and 4 Ba (2 at 3.65 and 2 at 3.95 Å)", "In1": "4 In at 2.99 Å, 4 Pd at 3.54 Å and 4 Ba at 3.57 Å", "In2": "2 Pd at 2.96 Å, 5 In at 2.98 to 3.34 Å and 3 Ba (1 at 3.60 and 2 at 3.61 Å)", "In3": "1 Pd at 2.76 Å, 4 In (2 at 2.98, 1 at 3.11 and 1 at 3.21 Å) and 5 Ba (2 at 3.57, 2 at 3.73 and 1 at 4.08 Å)"}, "lowest_mixture_of_other_formulas": [{"formula": "BaPd2In5", "space_group": "Immm", "share_of_atoms": 0.571, "formation_energy_eV_per_atom": -0.594, "structure_is_from": "Alexandria"}, {"formula": "BaIn2", "space_group": "Imma", "share_of_atoms": 0.429, "formation_energy_eV_per_atom": -0.655, "structure_is_from": "the Materials Project"}], "energy_above_that_mixture_meV_per_atom": 66}, "structure": {"cell": {"a": 4.88, "b": 11.347, "c": 13.944}, "sites": [["Ba", "2a", 0, 0, 0], ["Ba", "4i", 0, 0, 0.3136], ["Pd", "4h", 0, 0.2263, 0.5], ["In", "2d", 0.5, 0, 0.5], ["In", "8l", 0, 0.281, 0.1196], ["In", "8l", 0, 0.3587, 0.3337]], "relaxed_in": "r²SCAN", "before_relaxation": {"source": "a calculated one from the Alexandria database", "space_group": "Immm", "cell": {"a": 4.913, "b": 11.478, "c": 14.014}, "sites": [["Ba", "2a", 0, 0, 0], ["Ba", "4i", 0, 0, 0.315], ["Pd", "4h", 0, 0.226, 0.5], ["In", "2d", 0.5, 0, 0.5], ["In", "8l", 0, 0.28, 0.1195], ["In", "8l", 0, 0.3607, 0.3338]]}}, "notes_on_the_results": {"notes": ["No moments survive from a start with parallel spins."]}, "run_times": {"relaxation_and_ground_state": ["The learned potential PET-MAD, first guess at the structure, which DFT may not use (14 atoms): 15 s on 4 vCPUs (Intel Xeon).", "r²SCAN single point, 3 runs (14 atoms): from 20 s (81 k-points, light settings) to 36 s (81 k-points, spin-polarised, light settings) on 4 vCPUs (Intel Xeon), summing to 89 s.", "r²SCAN single point (14 atoms, 288 k-points): 20 s on 16 vCPUs (Intel Xeon).", "r²SCAN relaxation (14 atoms, 135 k-points, 5 steps): 18 s on 16 vCPUs (Intel Xeon).", "r²SCAN single point with band energies (14 atoms, 135 k-points, bands at 114 k-points): 14 s on 16 vCPUs (AMD EPYC).", "Together these used 21 vCPU-minutes."]}}